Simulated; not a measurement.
{"material": "amorphous Zn₆₄Sn₂₆Ga₁₀ oxide", "family": "amorphous oxide semiconductors", "design": {"base": "Zn", "second": "Sn", "second_percent": 26, "third": "Ga", "third_percent": 10, "fourth": null, "fourth_percent": 0}, "nominal_atomic_percent": {"Ga": 4.33, "O": 56.71, "Sn": 11.26, "Zn": 27.71}, "method": "The learned potential PET-MAD-S 1.6 cooled 6 melts of about 98 atoms (starting temperature 3000 to 4100 K) at 67 to 90 K/ps, with its pressure corrected to DFT's, to 45% of their starting temperature, and then to 300 K in a few ps. r²SCAN+rVV10 then relaxed each glass's atoms and volume at 0 K. Springs kept the hot anions from pairing. So fast a quench leaves more disorder than a real glass has, and the composition may really crystallise or unmix. VASP then calculated the cells in r²SCAN+rVV10 at one k-point, without spin. A cell counts as relaxed if no force is over 0.15 eV/Å. A learned potential proposes how the ions follow a strain or a field, and directions in which it slides are pinned. That can leave one cell's modulus a fifth too high. The moduli are Voigt's averages, an upper bound. Neighbours are counted within 1.32 times the cation's usual distance to its three nearest anions, and their means are over the cations. The mean bond length averages each kind of bond's median. The formation energy is from the elements' crystals and molecules, whose runs had their own cutoff and k-meshes, with no correction. The electrons' responses are plain r²SCAN's. ε∞ is from our DFT code, by perturbation theory on a 3×3×3 mesh, with the cells as VASP had relaxed them. The ions' part of κ is VASP's, with Born charges from a finite field at one k-point. The spectrum is VASP's, of independent electrons on a 3×3×3 mesh, with the empty bands raised by HSE06's shift. Tauc's line is fitted where α is 30,000 to 200,000 per cm, and no gap is given where it ends well below the cells' lowest transitions. The index is at 633 nm, from our DFT code's ε∞, with that spectrum's dispersion.", "check_against_measurements": {"summary": "Against measurements on dense films and bulk glasses of oxides and oxynitrides, this method's mean error, and its root-mean-square error in a change, were: density 1% low and 5% (45 cases); Young's modulus 18% low and 21% (29 cases); index 1% high and 3% (34 cases); dielectric constant κ 3% low and 37% (76 cases); Tauc gap 13% low and 23% (31 cases, and 1 with no value). Over amorphous materials of all sorts, they were 1% high and 2% for 50 bond lengths, and 1% high and 13% for 53 coordination numbers. No formation energy or thermal conductivity was compared. Those cases had ε∞ from VASP's finite field at one k-point, so the index and κ with our DFT code's ε∞ haven't been compared with measurements.", "properties": {"density": {"bar": "met", "least_change_taken_as_resolved": "12%"}, "Young's modulus": {"bar": "missed, with an error in a change of 21% (23% among films), against a bar of 11% and 64% for predicting no change", "least_change_taken_as_resolved": "26%"}, "refractive index": {"bar": "missed, with an error in a change of 4.1% among films, against a bar of 3.5% and 19% for predicting no change", "least_change_taken_as_resolved": "7%"}, "dielectric constant κ": {"bar": "missed, with an error in a change of 37% (45% among films), against a bar of 15% and 90% for predicting no change", "least_change_taken_as_resolved": "57%"}, "mean bond length": {"bar": "missed, with an error in a change of 2.7% among films, against a bar of 2% and 22% for predicting no change", "least_change_taken_as_resolved": "4%"}, "mean coordination number": {"bar": "missed, with an error in a change of 13% (15% among films), against a bar of 10% and 69% for predicting no change", "least_change_taken_as_resolved": "17%"}}}, "density_g_per_cm3": {"mean": 5.943, "standard_error": 0.017, "cells": 6}, "youngs_modulus_gpa": {"mean": 110.078, "standard_error": 2.783, "cells": 6}, "refractive_index": {"mean": 2.106, "standard_error": 0.01, "cells": 4}, "static_dielectric_constant": {"mean": 15.193, "standard_error": 0.568, "cells": 4}, "mean_coordination": {"mean": 4.733, "standard_error": 0.05, "cells": 6}, "mean_bond_length_angstrom": {"mean": 2.01, "standard_error": 0.005, "cells": 6}, "formation_energy_ev_per_atom": {"mean": -1.677, "standard_error": 0.007, "cells": 6}, "reuss_lower_bound_on_youngs_modulus_gpa": 102.005, "neighbours": {"Ga": {"O": {"number": 4.5, "median_distance_angstrom": 1.892}}, "O": {"Ga": {"number": 0.35, "median_distance_angstrom": 1.892}, "Sn": {"number": 1.123, "median_distance_angstrom": 2.063}, "Zn": {"number": 2.141, "median_distance_angstrom": 2.001}}, "Sn": {"O": {"number": 5.682, "median_distance_angstrom": 2.063}}, "Zn": {"O": {"number": 4.387, "median_distance_angstrom": 2.001}}}, "notes_on_the_results": {"remarks": ["HSE06's highest filled and lowest empty levels at Γ, which may be a defect's, lie 2.41, 2.31, 2.26, 2.24 eV apart in the cells. It puts the six levels on each side of the gap 1.24 eV further apart, on average, than r²SCAN does.", "No Tauc gap is given, since the fitted line ends below the cells' lowest transitions.", "The cells' own indices are 2.095, 2.131, 2.115, 2.084, and those cells' mean density is 5.942 g/cm³."]}, "run_times": ["r²SCAN response to a field in our DFT code, 4 runs (97 atoms): 25 to 32 s each on one H100."]}